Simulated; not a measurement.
{"property": "adsorption energy", "adsorbate": "H2O2", "adsorbate_name": "hydrogen peroxide", "adsorbate_formula": "H2O2", "surface": "TiN(111), with a full layer of O in the places of the next N", "series": ["Adsorption of oxidants on TiN(111), with a full layer of O in the places of the next N, changing the oxidant", "Adsorption of H2O2 on TiN(111), changing how the surface is ended"], "definition": "The energy of the slab with one adsorbate, less those of the relaxed clean slab and the free adsorbate, so that a negative one means binding. It has no zero-point, thermal or spin–orbit term.", "method": "Plane-wave PAW DFT, with a dipole correction and Gaussian smearing of 0.2 eV, extrapolated to none. r²SCAN+rVV10 relaxed the slabs at a cutoff of 570 eV with a shifted 2×2 mesh, and their energies are single points with a shifted 3×3 mesh. rev-vdW-DF2, vdW-DF2 and RPBE each relaxed the lowest structure and its references again, with no search of its own (so a looser form may be lower in it) and with the slab scaled to its own lattice, at 510 eV (570 for vdW-DF2). The free adsorbate is in a box, at Γ with 0.01 eV of smearing. The DFT code's cutoffs are the middle of a smooth edge, and its single points have its search for lower electronic states. The slab's runs have no spin.", "slab": "The slab was cut from the bulk crystal, with 7 atomic layers, of which 4 are Ti. The lowest 3 are held at the bulk's places. A held layer of O covers its back. Its cell has 48 Ti, 36 N and 24 O, and one adsorbate on one side, which is 1.08 per nm².", "search": "The learned potential PET-MAD with D3 and another learned potential proposed poses from 208 starts and 48 further moves. DFT took a few steps in 11 trials, and went on to relax 5. The search was for the whole molecule, and didn't look for its reactions, whose products may lie much lower. Starts were put in contact, so a barrier may lie between the gas and a structure here.", "known_errors": "This sort of face wasn't checked against measurements. On others r²SCAN+rVV10 mostly bound small adsorbates too strongly, with mean errors of 23% for atoms, radicals and CO on bare metals, 31% for other molecules there and 41% on bare conducting compounds. Against the RPA on its own structures, on Cu, Ru, Mo and TiN, r²SCAN+rVV10 bound molecules more strongly by 0.42 eV on average (44%, in 38 cases), and atoms and radicals by 0.45 eV (12%, in 17). rev-vdW-DF2 did so by 21% and 13%. In 70 random cases, two searches that were at least as thorough as this one differed by over 0.05 eV in five (by up to 1.2 eV, or about 50%), and in a sixth only one of them found a minimum with the molecule whole. So a lower structure is missed in a few per cent or more. In 25 cases, 1.3 to 2 times the area moved the energy by 0.02 eV on average (1%), and 0.19 at most. On ten metallic faces two more held layers moved CO's and O's energies by 0.06 eV on average (2%), and by 0.13 at most.", "notes": ["The full, ordered layer is an idealised ending."], "adsorption_energy_eV": {"r²SCAN+rVV10": -0.39, "rev-vdW-DF2": -0.28, "vdW-DF2": null, "RPBE": -0.04}, "why_null": {"vdW-DF2": "It didn't keep this form in that functional. It is split into 2 × OH (bonded to the surface's Ti). Within the adsorbate 1 O–O bond opened. Within the slab 3 Ti–N and 1 Ti–O bonds opened."}, "agreement": "The 3 functionals agree on the sign. They span 0.35 eV, or 90% of r²SCAN+rVV10's value.", "lower_product_from_another_start": {"about": "So in r²SCAN+rVV10 the whole adsorbate is at best metastable. The barrier to this wasn't calculated and may be high, and other products may lie lower.", "binding": "It is split into 2 × OH (bonded to the surface's Ti). Within the adsorbate 1 O–O bond opened. Within the slab 3 Ti–N and 1 Ti–O bonds opened.", "energy_from_the_same_zero_eV": {"r²SCAN+rVV10": -4.81, "rev-vdW-DF2": -4.35, "vdW-DF2": -5.46, "RPBE": -4.29}}, "in_r²SCAN+rVV10": {"geometry": {"about": "A bond here is a distance within 0.4 Å of the sum of two covalent radii, or 0.3 Å with H.", "binding": "1 of its O is bonded to 1 Ti of the surface. It donates 1 hydrogen bond.", "bonds_to_the_surface": {"adsorbate O (which had bonds to 1 H and 1 O) to surface Ti (which had 3 N and 3 O among its neighbours)": {"ang": [2.3], "bond_index_ICOBI": [0.27]}}, "hydrogen_bonds_ang": [{"adsorbate O–H···O": 1.93}], "height_of_its_lowest_O_over_the_outermost_O_ang": 1.82, "its_most_changed_bonds_free_and_adsorbed_ang": {"O–O": [[1.451, 1.439]], "O–H": [[0.966, 0.978], [0.965, 0.971]]}, "angles_free_and_adsorbed_deg": {"at its bonded O": [[100.2], [103.3]]}, "largest_move_in_the_slab_but_for_H_ang": {"Ti": 0.46}, "shortest_distance_to_its_periodic_images_ang": 8.19}, "parts_of_the_energy_eV": {"straining_the_slab": 0.41, "straining_the_adsorbate": 0.03, "joining_the_two_in_those_shapes": -0.83}, "rVV10's_term_within_the_whole_eV": -0.16, "bader_charges_e": {"net_on_the_adsorbate's_atoms": 0.06, "at_its_closest_bonds_before_and_after": {"adsorbate O (which had bonds to 1 H and 1 O)": [-0.57, -0.61], "surface Ti (which had 3 N and 3 O among its neighbours)": [2.09, 2.19]}}, "dipole_of_the_free_adsorbate_debye": 1.75, "work_function_clean_and_covered_eV": [5.64, 5.33], "d_band_centre_of_the_clean_site_from_the_fermi_level_eV": {"Ti": 0.69}, "vibrations": {"about": "Harmonic and unscaled. The slab is fixed but for atoms bonded to the adsorbate (unless 6.5 or more times as heavy as their partner), so some modes are partly the slab's. The zero-point change is with all of it fixed. The adsorbed list has only modes with over 12% of their kinetic energy on the adsorbate. Modes against the surface are rough, and those under 100 cm⁻¹ aren't listed.", "free_per_cm": [3758, 3757, 1439, 1333, 942, 377], "adsorbed_per_cm": [3689, 3543, 1444, 1326, 938, 630, 477, 388, 307, 202, 173, 168, 117], "change_of_zero_point_energy_on_adsorption_eV": 0.08}, "structure": {"about": "In Å, from the slab's nearest atom, with z along the outward normal.", "cell_ang": [[10.347, 0.0, 0.0], [-5.174, 8.961, 0.0], [0.0, 0.0, 26.0]], "adsorbate": ["O 1.07 1.53 1.80", "O -0.03 0.95 2.53", "H 1.82 0.97 2.05", "H -0.36 0.31 1.87"], "nearest_atoms_of_the_slab": ["O 0.00 0.00 0.00", "Ti 0.92 1.55 -0.50", "O 2.71 1.54 -0.01", "O 0.01 3.07 -0.02", "O -2.55 1.54 -0.04", "Ti -1.71 0.06 -1.05", "O 2.63 -1.44 -0.03", "O -2.54 -1.45 -0.03", "Ti 0.92 -1.46 -1.04", "Ti 3.51 0.03 -1.04", "O 0.03 -2.94 -0.03", "O 2.64 4.54 -0.04"]}}, "as_the_other_functionals_relaxed_it": {"rev-vdW-DF2": {"lattice_longer_by_percent": 0.1, "bond_from_its_O_to_Ti_ang": 2.36}, "RPBE": {"lattice_longer_by_percent": 1.2, "binding": "No atom of it is within bonding distance of the surface, and it has no ordinary hydrogen bond.", "distance_from_its_H_to_O_ang": 2.36}}, "orbital_levels_from_the_vacuum_eV": {"about": "An empty level within 1.2 eV of the vacuum is left out.", "r²SCAN+rVV10": {"free_adsorbate": {"highest_filled": -6.84}}}, "runs_below": "They are those on the slab with its adsorbate, and any that ran out of memory. The references' had like inputs, and are left out with their warnings. The first steps were stopped after six on purpose, which the DFT code can call a failure.", "run_times": ["relaxations with a learned potential, and not DFT (112 atoms): 19 s on one shared H100.", "search for poses with the learned potential PET-MAD-S 1.6.0 and D3 (112 atoms): 1,026 s on 16 vCPUs (Intel Xeon).", "r²SCAN+rVV10 first steps from several poses in the DFT code, 4 runs (112 atoms): 123 to 704 s each on 8 vCPUs (AMD EPYC).", "r²SCAN+rVV10 relaxation, 5 runs (112 atoms): 235 to 477 s each on 8 vCPUs (AMD EPYC, Intel Xeon).", "r²SCAN+rVV10 forces at displaced structures, for vibrations, in the DFT code (112 atoms): 1,666 s on 8 vCPUs (AMD EPYC).", "r²SCAN+rVV10 single point, 2 runs (112 atoms): 522 to 705 s each on 8 vCPUs (AMD EPYC, Intel Xeon).", "rev-vdW-DF2 relaxation, 2 runs (112 atoms): 126 to 282 s each on 8 vCPUs (AMD EPYC, Intel Xeon).", "rev-vdW-DF2 single point, 2 runs (112 atoms): 102 to 194 s each on 8 vCPUs (AMD EPYC, Intel Xeon).", "vdW-DF2 relaxation, 2 runs (112 atoms): 232 to 989 s each on 8 vCPUs (AMD EPYC).", "vdW-DF2 single point, 2 runs (112 atoms): 118 to 233 s each on 8 vCPUs (AMD EPYC, Intel Xeon).", "RPBE relaxation, 2 runs (112 atoms): 156 to 469 s each on 8 vCPUs (AMD EPYC).", "RPBE single point, 2 runs (112 atoms): 92 to 163 s each on 8 vCPUs (AMD EPYC, Intel Xeon)."]}